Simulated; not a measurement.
{"material": "amorphous SiO₂/largely crystalline HfO₂ with an oxide layer of 50% Dy and 50% Pa", "family": "dipole layers between amorphous silica and largely crystalline hafnia", "design": {"dopant": "Dy", "codopant": "Pa", "share": 50}, "added_cations_1e14_per_cm2": {"Dy": 3.63, "Pa": 3.63}, "method": "Learned potentials made this structure. NEP89 quenched the two films, and PET-MAD relaxed them, and then, with every mass set to 25 u, melted the middle of the stack at 5000 K, held it at 3200 K for 4.5 ps, cooled it to 1400 K in 9 ps and then to 100 K, and relaxed it. r²SCAN in our DFT code at 500 eV (PAW, Γ point, dipole correction) then relaxed it for up to 12 steps, towards 0.12 eV/Å. Atoms tagged 0 stayed where the potentials put them, and those tagged 2 moved as one body. The undoped stacks' and crystalline oxides' values were calculated beforehand in our DFT code, with the same PAW files. A threshold shift is the vacuum step of a blank, which is the same stack with a layer of HfO₂, less this stack's. The learned potential is poor for open 4f shells, so it melted Y in place of Dy, and only the DFT relaxation tells the two apart. There Dy is trivalent, with its 4f electrons held in the core, so their levels are left out of the gap.", "check_against_measurements": "This method missed its check: for six elements, differences between mean shifts were 0.32 V off, where 0.25 was allowed and predicting no change gives 0.44. That supports a large change's direction, and not its size. The other quantities are unchecked. Measured with Dy alone, in other stacks: about −0.25 V from a 1 nm cap, of which an unknown share reached the interface (Van Elshocht et al., Journal of Vacuum Science and Technology B 27, 209, 2009). No measured shift was compared for Pa.", "limits": "There is no silicon channel, gate metal or fixed charge, and the layer was put at the interface by hand. The potentials have no explicit long-range electrostatics. PET-MAD's energies favour large dipoles more than r²SCAN's do, so it probably exaggerates differences between layers. The slab's free faces can set its gap. The melt's height is fixed by an assumed volume for each oxide, which the added thickness mostly repeats.", "note": "This is one small glass. Its step scatters from glass to glass by 0.6 to 1.2 V, depending on the layer, so only the mean of many is a prediction. A state's shares are as our DFT code divides it among the atoms, and another division would give other shares.", "caution": "Some of these results are doubtful; see the notes after them.", "zero_of_the_shifts": "The blank only adds HfO₂ to HfO₂, which should shift nothing, yet its vacuum step lies 0.26 ± 0.05 V from that of the stack with no layer, for an unknown cause. So the zero of these shifts is unsure by about that much, and those from the blank were mostly more negative than the measured ones. This layer's mean shift is negative from the blank and positive from the stack with no layer, so the calculation doesn't show which way it moves a threshold.", "threshold_shift_of_all_cells_V": {"mean": -0.192, "standard_error": 0.068, "cells": 128, "mean_from_the_stack_with_no_layer": 0.073}, "r2SCAN": {"vacuum_step_hafnia_less_silica_eV": -0.649, "slab_gap_eV": 2.273, "highest_filled_state_shares": {"O": 0.96, "Si": 0.0, "Hf": 0.04, "Pa": 0.0, "Dy": 0.0}, "lowest_empty_state_shares": {"O": 0.08, "Si": 0.0, "Hf": 0.0, "Pa": 0.91, "Dy": 0.0}, "threshold_shift_V": -0.627, "largest_force_left_eV_per_angstrom": 0.137, "dopants": {"Dy": {"effective_coordination_number": 6.03, "oxygen_bond_angstrom": 2.296, "share_of_its_oxygens_on_Si": 0.45, "share_of_its_oxygens_on_Hf": 0.6}, "Pa": {"effective_coordination_number": 5.5, "oxygen_bond_angstrom": 2.173, "share_of_its_oxygens_on_Si": 0.33, "share_of_its_oxygens_on_Hf": 0.67}}, "Si_O_Si_bridges": 39, "oxygens_on_one_Si": 18, "O_O_bonds": 0}, "structure_from_the_learned_potentials": {"cell_angstrom": [10.5, 10.5, 30.0], "elements": "O O O O O O Si O Si Si Si O O O O O Si Si Si O O O O O O Si Si Si O O O Si O O O O Si O O O O Si O O O O Si Si O O Si Si O O Si O O O O O Si Si Si Si O O O Si O O O Si O O Hf O O Hf Hf Hf O O O Hf O O O O Hf O O O Hf O O Hf O O O O Hf O Hf O O Hf O O O O O O Hf Hf Hf O Hf Hf O O O Hf Hf O Hf O O O Hf O Hf O O O O O O O O Hf Hf O O Hf O O Pa O Pa Pa Pa O O O O O O O O Dy O Dy Dy O O O O Dy", "tags": "010001100100101110101101100111011110100001101111011100001100000110101010222211121121122122122121222111221222211122111111122211121211212121222211111111111111111111111111", "positions_angstrom": [[2.609, 7.785, 8.518], [7.118, 5.159, 11.729], [5.663, 5.964, 8.735], [4.306, 8.141, 6.57], [8.296, 1.01, 6.406], [5.929, 8.875, 13.01], [8.561, 1.539, 12.128], [8.242, 5.737, 7.73], [5.286, 4.387, 8.669], [9.555, 6.382, 13.663], [10.488, 8.053, 6.684], [6.395, 3.799, 7.66], [0.291, 2.795, 10.227], [2.153, 3.563, 5.95], [5.509, 3.741, 10.122], [2.768, 1.928, 11.966], [2.02, 5.238, 17.691], [8.825, 5.439, 6.244], [1.244, 7.279, 9.317], [3.838, 4.085, 8.007], [4.014, 1.204, 9.797], [2.376, 3.776, 18.263], [0.274, 1.742, 6.24], [7.534, 2.611, 11.454], [1.524, 8.976, 16.144], [6.728, 1.001, 6.737], [0.624, 3.317, 6.484], [1.691, 9.147, 17.776], [7.834, 6.913, 9.989], [1.126, 9.47, 13.106], [6.477, 1.127, 8.365], [5.407, 0.444, 9.443], [8.536, 7.652, 14.015], [6.049, 0.095, 10.901], [6.676, 5.575, 15.349], [6.797, 8.0, 7.754], [0.197, 4.257, 9.501], [1.538, 8.068, 6.166], [9.853, 0.628, 8.434], [2.889, 5.972, 6.495], [6.051, 10.086, 6.313], [2.009, 8.621, 12.011], [1.43, 0.529, 10.036], [4.785, 4.361, 5.59], [1.576, 5.915, 19.135], [1.083, 5.654, 9.623], [2.825, 0.782, 10.839], [10.475, 1.21, 9.856], [9.567, 6.902, 5.946], [9.157, 5.086, 14.499], [6.107, 10.439, 12.533], [8.437, 5.738, 10.934], [9.976, 4.324, 5.914], [4.895, 9.647, 8.634], [7.15, 6.618, 8.547], [6.222, 2.207, 5.753], [3.334, 5.921, 16.987], [1.213, 8.003, 10.753], [7.487, 4.775, 5.481], [0.604, 3.731, 8.038], [3.409, 4.463, 6.473], [5.507, 8.925, 7.316], [6.265, 3.812, 6.039], [6.359, 3.71, 11.505], [3.1, 9.799, 11.532], [0.049, 7.833, 8.336], [9.197, 4.687, 9.972], [2.859, 7.511, 6.934], [9.478, 6.223, 12.048], [9.984, 9.557, 6.335], [9.366, 0.759, 10.949], [9.77, 0.587, 6.827], [8.85, 3.591, 22.505], [1.857, 8.842, 22.512], [7.1, 10.255, 22.99], [3.6, 1.196, 24.519], [0.591, 2.511, 20.337], [4.509, 7.8, 17.087], [1.966, 4.0, 20.276], [5.352, 2.343, 24.093], [0.849, 5.443, 16.596], [3.814, 4.898, 20.822], [3.606, 8.887, 24.47], [7.603, 8.282, 17.8], [4.674, 2.326, 16.275], [1.853, 6.12, 22.702], [7.103, 6.446, 24.515], [10.498, 4.956, 20.891], [7.102, 5.005, 22.989], [1.853, 3.592, 22.508], [7.521, 3.598, 16.789], [5.355, 3.589, 22.506], [3.602, 10.255, 22.994], [7.021, 9.987, 20.879], [8.852, 8.84, 22.509], [5.214, 0.601, 17.229], [0.104, 6.446, 24.517], [5.351, 0.868, 22.705], [7.102, 1.197, 24.515], [10.125, 3.084, 16.142], [8.903, 3.546, 20.318], [8.557, 9.958, 18.328], [8.851, 2.343, 24.09], [3.604, 3.638, 24.464], [6.895, 0.554, 16.432], [1.854, 7.591, 24.094], [1.853, 0.87, 22.704], [0.102, 1.198, 24.517], [3.604, 6.444, 24.515], [9.031, 1.993, 18.988], [5.814, 6.308, 17.976], [3.235, 2.321, 20.478], [0.102, 10.257, 22.993], [3.603, 5.005, 22.989], [8.654, 0.385, 20.126], [5.318, 3.491, 12.69], [5.18, 9.391, 20.296], [0.448, 2.214, 14.571], [7.345, 2.14, 20.741], [4.194, 9.74, 16.246], [8.104, 7.45, 19.586], [5.353, 7.592, 24.091], [1.852, 2.343, 24.093], [0.102, 8.888, 24.468], [5.332, 2.523, 20.475], [7.192, 4.887, 20.812], [4.893, 7.489, 20.257], [8.852, 0.867, 22.702], [5.525, 5.71, 19.989], [5.351, 8.84, 22.506], [9.174, 4.858, 16.498], [3.453, 10.198, 20.896], [5.353, 6.117, 22.7], [0.441, 8.384, 18.543], [7.1, 8.888, 24.465], [8.964, 6.916, 17.109], [7.102, 3.639, 24.467], [9.225, 4.773, 18.675], [0.099, 3.639, 24.464], [0.102, 5.007, 22.99], [8.853, 7.592, 24.094], [8.853, 6.119, 22.703], [0.004, 10.406, 20.818], [1.788, 0.829, 20.265], [10.013, 0.566, 15.364], [1.743, 0.164, 18.395], [5.447, 4.295, 16.709], [0.492, 6.918, 14.12], [10.005, 6.721, 19.37], [6.322, 7.162, 14.203], [3.712, 2.597, 13.819], [7.601, 0.47, 12.926], [2.298, 1.191, 14.645], [1.837, 3.775, 14.091], [4.258, 4.539, 14.91], [5.261, 0.926, 19.258], [4.255, 7.407, 15.062], [5.731, 9.084, 18.303], [2.873, 7.624, 12.948], [8.721, 1.474, 16.903], [5.437, 3.802, 18.949], [3.282, 9.594, 14.315], [10.326, 9.035, 14.751], [6.549, 8.167, 16.034], [9.626, 2.229, 13.111], [3.031, 8.385, 18.256], [4.913, 0.648, 13.413], [2.395, 5.938, 14.702]]}, "structure_after_r2SCAN": {"cell_angstrom": [10.5, 10.5, 30.0], "elements": "O O O O O O Si O Si Si Si O O O O O Si Si Si O O O O O O Si Si Si O O O Si O O O O Si O O O O Si O O O O Si Si O O Si Si O O Si O O O O O Si Si Si Si O O O Si O O O Si O O Hf O O Hf Hf Hf O O O Hf O O O O Hf O O O Hf O O Hf O O O O Hf O Hf O O Hf O O O O O O Hf Hf Hf O Hf Hf O O O Hf Hf O Hf O O O Hf O Hf O O O O O O O O Hf Hf O O Hf O O Pa O Pa Pa Pa O O O O O O O O Dy O Dy Dy O O O O Dy", "tags": "010001100100101110101101100111011110100001101111011100001100000110101010222211121121122122122121222111221222211122111111122211121211212121222211111111111111111111111111", "positions_angstrom": [[2.609, 7.785, 8.518], [7.226, 5.138, 11.704], [5.663, 5.964, 8.735], [4.306, 8.141, 6.57], [8.296, 1.01, 6.406], [6.059, 8.854, 12.915], [8.641, 1.539, 12.08], [8.242, 5.737, 7.73], [5.286, 4.387, 8.669], [9.66, 6.46, 13.485], [10.488, 8.053, 6.684], [6.395, 3.799, 7.66], [0.29, 2.802, 10.232], [2.153, 3.563, 5.95], [5.553, 3.75, 10.12], [2.842, 1.985, 11.928], [2.027, 5.359, 17.46], [8.825, 5.439, 6.244], [1.245, 7.283, 9.311], [3.838, 4.085, 8.007], [4.055, 1.235, 9.768], [2.492, 3.921, 18.02], [0.274, 1.742, 6.24], [7.66, 2.598, 11.322], [1.774, 9.055, 15.955], [6.728, 1.001, 6.737], [0.624, 3.317, 6.484], [1.897, 9.304, 17.591], [7.833, 6.934, 9.976], [1.125, 9.519, 13.074], [6.477, 1.127, 8.365], [5.424, 0.441, 9.431], [8.595, 7.685, 13.848], [6.099, 0.098, 10.867], [6.958, 5.622, 15.44], [6.797, 8.0, 7.754], [0.216, 4.258, 9.495], [1.538, 8.068, 6.166], [9.853, 0.628, 8.434], [2.889, 5.972, 6.495], [6.051, 10.086, 6.313], [1.994, 8.678, 11.971], [1.489, 0.586, 9.969], [4.785, 4.361, 5.59], [1.614, 6.043, 18.896], [1.104, 5.657, 9.626], [2.861, 0.832, 10.807], [10.507, 1.212, 9.837], [9.567, 6.902, 5.946], [9.232, 5.13, 14.237], [6.184, 10.432, 12.489], [8.498, 5.759, 10.867], [9.976, 4.324, 5.914], [4.895, 9.647, 8.634], [7.15, 6.618, 8.547], [6.222, 2.207, 5.753], [3.289, 6.093, 16.724], [1.204, 8.048, 10.723], [7.487, 4.775, 5.481], [0.604, 3.731, 8.038], [3.409, 4.463, 6.473], [5.507, 8.925, 7.316], [6.265, 3.812, 6.039], [6.482, 3.684, 11.45], [3.102, 9.848, 11.508], [0.049, 7.833, 8.336], [9.203, 4.691, 9.896], [2.859, 7.511, 6.934], [9.605, 6.306, 11.874], [9.984, 9.557, 6.335], [9.451, 0.701, 10.952], [9.77, 0.587, 6.827], [8.937, 3.77, 22.28], [1.944, 9.021, 22.287], [7.187, 10.435, 22.765], [3.687, 1.375, 24.294], [0.737, 2.638, 20.078], [4.626, 7.832, 16.944], [2.017, 4.158, 20.057], [5.439, 2.522, 23.868], [0.809, 5.548, 16.416], [3.811, 5.103, 20.626], [3.692, 9.066, 24.245], [7.817, 8.754, 17.469], [4.961, 2.301, 16.005], [1.94, 6.299, 22.477], [7.19, 6.626, 24.289], [10.538, 5.125, 20.631], [7.189, 5.185, 22.764], [1.94, 3.772, 22.283], [7.569, 3.524, 16.653], [5.442, 3.768, 22.281], [3.688, 10.434, 22.769], [7.132, 10.195, 20.653], [8.939, 9.019, 22.283], [5.448, 0.594, 16.992], [0.19, 6.626, 24.292], [5.437, 1.048, 22.48], [7.189, 1.376, 24.29], [10.132, 3.23, 15.936], [8.897, 3.836, 20.112], [8.88, 10.266, 18.264], [8.938, 2.523, 23.865], [3.69, 3.817, 24.239], [7.229, 0.213, 16.372], [1.941, 7.77, 23.869], [1.939, 1.049, 22.479], [0.188, 1.377, 24.292], [3.691, 6.624, 24.29], [9.082, 2.278, 18.847], [5.708, 6.236, 17.811], [3.337, 2.491, 20.28], [0.189, 10.436, 22.768], [3.689, 5.185, 22.764], [8.795, 0.67, 20.039], [5.505, 3.392, 12.67], [5.312, 9.496, 20.101], [0.556, 2.274, 14.477], [7.416, 2.345, 20.609], [4.377, 9.785, 16.073], [8.237, 7.77, 19.201], [5.44, 7.771, 23.865], [1.939, 2.522, 23.867], [0.188, 9.067, 24.243], [5.402, 2.516, 20.304], [7.296, 5.136, 20.593], [5.0, 7.609, 20.024], [8.939, 1.046, 22.477], [5.533, 5.799, 19.843], [5.437, 9.02, 22.281], [9.105, 4.977, 16.243], [3.613, 10.377, 20.671], [5.44, 6.297, 22.475], [0.617, 8.554, 18.285], [7.186, 9.068, 24.24], [9.141, 7.292, 16.79], [7.189, 3.819, 24.242], [9.161, 5.038, 18.385], [0.186, 3.818, 24.239], [0.189, 5.186, 22.765], [8.94, 7.771, 23.868], [8.94, 6.298, 22.478], [0.145, 10.588, 20.63], [1.916, 0.984, 20.056], [10.216, 0.628, 15.33], [1.927, 0.329, 18.161], [5.566, 4.317, 16.615], [0.572, 6.986, 14.0], [10.07, 6.916, 19.011], [6.437, 7.149, 14.11], [3.833, 2.635, 13.774], [7.655, 0.514, 12.902], [2.433, 1.259, 14.574], [1.986, 3.827, 14.022], [4.438, 4.591, 14.813], [5.387, 1.0, 18.973], [4.417, 7.42, 14.882], [5.905, 9.132, 18.108], [2.89, 7.67, 12.866], [8.879, 1.598, 16.812], [5.522, 3.854, 18.833], [3.344, 9.624, 14.201], [10.402, 9.038, 14.786], [6.615, 8.156, 15.864], [9.701, 2.249, 13.053], [3.225, 8.552, 18.127], [4.971, 0.623, 13.344], [2.497, 6.019, 14.538]]}, "notes_on_the_results": {"known_limit": "Where our DFT code holds a lanthanide's 4f shell in the core, it uses pslibrary's PAW files with an added f projector. That projector was set by agreement with VASP, so a repeat in VASP isn't wholly independent. "}, "run_times": ["melt and quench of 2 cells with the learned potential PET-MAD, 64 runs (168 atoms): 2,068 to 5,717 s each on 4 vCPUs (AMD EPYC, Intel Xeon).", "r²SCAN relaxation in our DFT code, 128 runs (168 atoms): 324 to 1,745 s each on 16 vCPUs (AMD EPYC, Intel Xeon).", "HSE06 single point in our DFT code, 4 runs (168 atoms): 558 to 1,203 s each on 16 vCPUs (AMD EPYC, Intel Xeon)."]}